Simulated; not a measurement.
{"formula": "Ta5W5Mo2", "space_group": "C2/m", "property": "orbital make-up of the electronic states", "method": {"name": "r²SCAN, with Löwdin's projections of the states", "program": "our DFT code", "known_error": "In our tests on 61 crystals, our DFT code and VASP agreed within 0.05 eV on a centre and 1 point on a share nine times in ten, but another choice of orbitals often changes a share by 10 to 60% of itself, and typically moves a centre by 0.1 eV, or by 0.3 for an early metal's d and 0.7 for a metal's p."}, "notes": ["Our DFT code projects the states on free atoms' orbitals, made orthogonal by Löwdin's method, and our own script averages over energy, so counts and shares are approximate.", "A shell's centre is the mean energy of the middle 80% of its filled states, over all its element's atoms, and its marks are the means around their 10% and 90% points. Its count includes its share of the bonds, so a formally empty shell has one too.", "Energies are from the Fermi level, and states are counted down to −17 eV. A shell may have gaps between its marks, so its centre is a mean and needn't be a level. Weight in a distant band can pull a mark far out, and the centre too.", "Densities of states are of both spins, and are converged to about 5%, except beside narrow peaks and in dips. Those at the Fermi level are averaged over about 0.1 eV, so beside a steep edge they take in its tail.", "The rest of the states lies in shells that aren't named, such as most elements' outer s, or in no orbital, as between the atoms. Most metals' empty p shells aren't projected on, so their neighbours' counts and shares take in part of that weight.", "These states are calculated without spin–orbit coupling, which would split Ta 5d and W 5d."], "values": {"filled_shells": {"Ta 5d": {"electrons_per_atom": 4.0, "centre_eV": -2.21, "lower_mark_eV": -4.4, "upper_mark_eV": -0.5}, "W 5d": {"electrons_per_atom": 4.9, "centre_eV": -2.38, "lower_mark_eV": -4.4, "upper_mark_eV": -0.7}, "Mo 4d": {"electrons_per_atom": 5.3, "centre_eV": -2.31, "lower_mark_eV": -4.4, "upper_mark_eV": -0.7}}, "states_at_the_fermi_level_per_eV_per_atom": 0.51, "mean_states_per_eV_per_atom_in_ranges_from_the_fermi_level": {"−1.5 to 0 eV": 1.11, "−0.3 to 0 eV": 0.63, "0 to 0.3 eV": 0.45, "0 to 1.5 eV": 0.43}, "shares_at_the_fermi_level_percent": {"Ta 5d": 42, "W 5d": 27, "Mo 4d": 11, "the rest": 19}, "states_at_the_fermi_level_per_eV_per_atom_of_its_element": {"Ta 5d": 0.51, "W 5d": 0.33, "Mo 4d": 0.34}}, "structure": {"cell": {"a": 9.671, "b": 4.529, "c": 9.641, "beta": 109.37}, "sites": [["Ta", "2a", 0, 0, 0], ["Ta", "4i", 0.1628, 0, 0.5025], ["Ta", "4i", 0.2547, 0, 0.2507], ["W", "2d", 0, 0.5, 0.5], ["W", "4i", 0.3303, 0, 0.9948], ["W", "4i", 0.4206, 0, 0.7522], ["Mo", "4i", 0.0821, 0, 0.7539]], "relaxed_in": "r²SCAN", "starting_structure": "a calculated one from the Alexandria database"}, "ground_state": {"method": "r²SCAN", "program": "our DFT code", "energy_above_hull_meV_per_atom": 28, "magnetic_order": "none"}, "notes_on_the_results": {"notes": ["Within 1.5 eV of the Fermi level the density of states, per eV and atom and averaged over about 0.1 eV, is highest (1.48) at −1.10 eV. It stays above half of that from −2.68 to −0.28 eV, which reaches beyond those 1.5 eV. Within 1.5 eV of the Fermi level it is lowest (0.33) at +0.55 eV."]}, "run_times": {"this_property": ["Our DFT code, r²SCAN single point with density of states (12 atoms, 9×9×9 k-mesh, 17×17×17 k-mesh for the density of states): 2.1 min on 16 vCPUs (AMD EPYC)."]}}